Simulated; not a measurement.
{"film": "CoSi", "face": "CoSi(100)", "precursor": "CoCp2", "co_reactants": ["Si2H6"], "abbreviations": {"CpH": "cyclopentadiene, C5H6", "Cp": "cyclopentadienyl, C5H5"}, "about": "A calculated cycle of thermal atomic layer deposition (ALD), in growth on one face of the film itself, so it says nothing of nucleation on another material. Its values are calculated, and use a measurement only where they say so. The precursor and the process may never have been tried, and volatility wasn't calculated. * marks an adsorbed species, (g) a gas and (s) a solid. Formulas show which atoms are joined, and no multiple bonds.", "caveat": "In rev-vdW-DF2's tests of this slab with Cl, CO and an adatom, a finer k-mesh than the energies' moved an energy of adsorption by up to 0.008 eV (0.5%), a wider cell (where the site was the same) by 0.005 eV (0.3%), and more held layers by 0.01 eV (0.7%), where the percentages are of those energies' mean size. The clean slab has no moment in rev-vdW-DF2, but r²SCAN+rVV10 has a magnetic state that is 20 meV an atom lower, which isn't used.", "series": ["Thermal ALD on CoSi(100) with Si2H6, in which the metal's precursor changes", "Thermal ALD on CoSi(100) from CoCp2, in which the co-reactant changes", "Thermal ALD from CoCp2 and Si2H6, in which the film or its face changes"], "conditions": "CoCp2 at 10 Pa for 2 s, then Si2H6 at 100 Pa for 10 s, each followed by 5 s in vacuum.", "method": {"slab": "The slab was cut from the crystal at rev-vdW-DF2's lattice (a = 4.419 Å), and is 7.5 Å thick, with its lowest 50% of atoms held and Co and Si outermost. In rev-vdW-DF2 it had the lowest surface energy, by only 1 to 3%, of 29 endings of 6 low-index faces that aren't polar, each in its smallest cell, at chemical potentials midway between those of the film's equilibria with its two neighbouring solids.", "dft": "Plane-wave PAW DFT in our DFT code. Each adsorbed fragment and each step was calculated alone on a slab about 11 to 14 Å wide. Learned potentials proposed poses and paths, and rev-vdW-DF2 gave the structures and the adsorbates' harmonic vibrations. r²SCAN+rVV10, optB88-vdW and RPBE are single points on those. optB88-vdW is close kin to rev-vdW-DF2, so their agreement shows little. RPBE has no dispersion, and can leave a molecule unbound on those structures, which acts as a false barrier to its landing, so its kinetics means little for bulky precursors. r²SCAN+rVV10 would make this slab a magnet, so for states with a moment it ran without spin, and rev-vdW-DF2's change with spin was added. ", "network": "The steps were listed by rule: the loss of each ligand, the scissions of small fragments, chosen transfers of H and of ligands, and the ways to volatile products. A step outside that list may be faster. A metal complex or silane that any of our cycles doses is taken only in the pose in which it lands, even where a step makes it on the face. Some have a form that is lower by 0.2 to about 2 eV, so such a step can be far too slow. A larger ligand breaks down only by the one or two routes that a rough search with the learned potential PET-MAD found easiest, and takes H in one order. That choice matters: for one Ru precursor, adding other cycles' carbon fragments cut the growth 7 to 600 times, and the precursor's own deposition thousands of times.", "rates": "Harmonic transition-state theory, on the adsorbates' own modes less a saddle's lowest, with those under 50 cm⁻¹ raised to that, and ideal gases with their full entropy. There's no tunnelling, and equivalent paths count once. Diffusion and a molecule's landing in its adsorbed state are assumed to have no barrier. An atom joins or leaves a solid, with no barrier, as a bare adatom. On a flat face a lone one usually lies well above the solid, so the last ligand may leave more easily at a real step or island. A metal atom can also do so with one of the face's O, as at a kink, and in a further run with one halogen. Either can give etching, which may or may not be real. Where DFT's layers of a compound film's own elements, or of Al or Zn, gather into islands, atoms also pass straight between those and the solids, which can speed etching as well as growth, though a step's values are a lone adatom's. Other atoms first have to leave theirs.", "simulation": "Our own mean-field rate equations, with 15 sites a nm² and nothing fitted to measurements, ran from the clean face for up to 100 cycles. Residues can go on building up for thousands, so even a growth that isn't marked as still changing may later fall, or stop. By-products never return, one with a metal, Si or B but no C or H leaves no faster than its vapour pressure in that functional allows (where it isn't also a reactant, and the calculated solids and 100 Pa of O2 can make it up; RPBE's is often many powers of ten above the others', and can give false etching), and the face keeps its structure. In a cycle, residues stay on top and block the face, and a solid that their chemical potentials favour is only noted. The precursor was also run by itself, on the steps that all its cycles on this face share, and once more with its metal's carbides, nitrides, oxides and phosphides free to grow and one atomic layer of the film within reach. Any carbon of its own can also become graphite, with no barrier, in a third such run, and in no other. In those three its own O, and its N except on a nitride, are crowded as its other fragments are. No other solid has a surface of its own, so the model can miss the growth of an oxide that ends a real window. The cycles ended sooner only where they repeated exactly, or were very slow to integrate. Any others are marked as still changing if their deposit varied by over 5% plus 0.005 atoms a nm² in the last 30, unless they swing. A swing's mean can depend on the time steps. The metal and each calculated compound of the film's two elements can grow, with no barrier to nucleation or to mixing, though a bare metal atom reaches a compound only through its pure solid, and one atomic layer of the earlier film can react in each cycle, or in the whole of a reactant's run by itself. Many windows rest on that depth. Si or B that nothing takes up stays adsorbed, so its dose limits itself by assumption. Bare foreign adatoms that are under 1e-20 a site name no solid, unless the face also holds islands of them, or bare carbon chains.", "crowding": "A fragment's binding weakens as in DFT's layers of it, or of one with the same two or more atoms other than H, and steeply beyond the densest, which a small cell can make too sharp for a large ligand. Any other, and NH3, is raised by the layer's spreading pressure times its van der Waals footprint, and if it's volatile by at most its binding. Any attraction in DFT's layers is left out, unless single atoms gather into islands. A gas with a calculated vapour pressure counts as volatile above 1e-4 Pa, a sharp switch that can itself start or stop the growth. Only this cycle's own layers lend their curves, so another cycle on this face may crowd the same fragment differently. A molecule that may lie on top of the layer takes almost no room, so one that evaporates slowly can pile up past a layer. A metal complex's saddle is raised as its reactants are, and any other by the mean of its two sides. There are no hydrogen bonds between unlike species, so NH3 and H2O are hindered too much. In 5678 of our rev-vdW-DF2 calculations of a fragment or a saddle in a layer of another, made after this rule was chosen, the mean rise was 0.52 eV, and 0.80 eV by this rule, whose mean error was 0.50 eV (77% of the rises' mean size). 40% of those layers were of O, CO, Cl or F, and 75% on pure metals. A full layer can jam, since a step's products need their whole size in it, which can give a false lack of growth. Growth can be very sensitive to those sizes: making one residue 7% smaller cut one cycle's a hundredfold, and giving fragments that differ only in H their own sizes, in place of one, moved some onsets by over 200 K, in several functionals alike. The model also assumes that H crowds only H, that bare metal atoms crowd only each other, that a co-reactant's own O, N, halogen, Si, B, Al or Zn species crowd only each other (but for O beside a halide or oxide precursor), and that all the rest crowd each other. In DFT's layers those groups do crowd each other. The assumption stands in for a real layer's defects and for reactions on top of it, so the groups' amounts can add up to more than a real face holds. One further run has a single group. Where a layer was calculated in two cells, and its lone fragment binds more strongly in the wider one than in the narrower, that gain is left out, as is any smaller repulsion."}, "checks_against_measurements": ["This model missed our pass mark against published processes (70% of each outcome right, and temperatures within 50 K, better than guessing their median and 75% in order). So did an earlier version, whose cases guided its changes. It ran at its own doses, on flat faces, and is fitted to no case, but wasn't built blind to any. Growth counted, self-limited or not, at any temperature that the paper tried, unless one foreign solid stayed favoured. The figures are rev-vdW-DF2's. Its new cases are too few for a pass. Of 6 processes that grew the metal, it grew it in 3, but all of those are just old cases with one more dose. In 6 that grew an oxide or a nitride, it grew no metal, but nothing else either. For 7 precursors, its temperatures of decomposition were a mean 219 K from the published ones (42% of the absolute temperature; +162 K with its sign), or 120 K (23%; +40 K) if their carbon can become graphite, against 85 K for guessing their median. Many of the published ones are only upper bounds, and one is disputed. On the old cases, which are no test of the changes, it grew the metal in 19 of the 24 that did (RPBE in 4, and rev-vdW-DF2 in 2 if every adsorbate crowds every other), and wrongly in 3 of the 11 that didn't. It was off by 78 K (16%; +58 K) in 18 lowest reported temperatures of growth, against 47 K for guessing, and by 267 K (50%; +255 K) in 8 of decomposition, or 126 K (24%; +37 K) with graphite, against 86 K. Temperatures outside 50 to 650 °C count as those ends, and without graphite 9 of the 15 precursors didn't decompose below 650 °C. Most of the processes that grew the metal burn the ligands of Ru, Rh or Ir, and none confirms the model's growth from a chloride, or of a silicide or an aluminide.", "Against the tabulated enthalpies of 26 whole reactions of 12 precursors (halides, carbonyls and RuO₄), for each molecule of precursor, the mean absolute error was 1.57 eV (47% of the mean size) in rev-vdW-DF2, 1.59 (47%) in r²SCAN+rVV10, 1.94 (57%) in optB88-vdW and 1.76 (52%) in RPBE. Every one was too far uphill in every method, so the methods' spread doesn't show this error. VASP repeated three of them in all but RPBE, and was a further 0.05 to 0.36 eV uphill (2% to 13% of the error). In rev-vdW-DF2, 93 differences between them of over 0.3 eV (5.1 on average) were 15% off, and 95% had the right sign. So rev-vdW-DF2 missed our pass mark (0.5 eV and 15%). For 3 that burn two precursors' ligands, the mean absolute error was 5.53 eV (8.9% of the mean size) in rev-vdW-DF2, 4.46 (7.1%) in r²SCAN+rVV10, 5.67 (9.1%) in optB88-vdW and 4.88 (7.8%) in RPBE. So rev-vdW-DF2 missed our pass mark (the same).", "Against 15 barriers of small molecules on Ru, Rh, Ir and NiAl, derived from measurements (three are those of functionals that match molecular beams, one of them RPBE), the mean absolute error was 0.41 eV (46% of the mean size) in rev-vdW-DF2, 0.50 (55%) in r²SCAN+rVV10, 0.35 (39%) in optB88-vdW and 0.16 (18%) in RPBE. On average rev-vdW-DF2 put the 7 from the gas 0.56 eV (77%) too low, the 5 splittings on the surface 0.29 eV (31%) too low and the 3 recombinations 0.28 eV (22%) too high. In rev-vdW-DF2, 29 differences between them of over 0.2 eV (0.87 on average) were 58% off, and 86% had the right sign. So rev-vdW-DF2 missed our pass mark (0.2 eV and 25%, with differences under 50% off and 85% right in sign). RPBE met it. Trends between faces are barely tested. No measured case had a halogen, a precursor or a large ligand, or was on Mo or a silicide.", "Against 9 binding energies of H, O and small molecules on Ru, Rh and Ir, derived from measurements, the mean absolute error was 0.33 eV (29% of the mean size) in rev-vdW-DF2, 0.49 (43%) in r²SCAN+rVV10, 0.33 (29%) in optB88-vdW and 0.29 (25%) in RPBE. In rev-vdW-DF2, all of them were too strong. RPBE's error is mostly that of NH₃ and two alkanes, which it binds too weakly or not at all. In rev-vdW-DF2, 7 differences between them of over 0.2 eV (0.61 on average) were 25% off, and 100% had the right sign. So rev-vdW-DF2 missed our pass mark (0.2 eV and 25%, with differences under 50% off and 85% right in sign). Trends between faces are barely tested. No measured case had a halogen, a precursor or a large ligand, or was on Mo or a compound."], "this_network": {"fragments": 59, "steps": {"with a saddle": 73, "with no saddle on their lowest proposed path": 1, "with an estimated top": 2}, "layers": 12}, "how_steps_are_given": "Each functional's list is the reaction energy and the barrier (electronic, in eV), and log10 of the rate constant per second at 200, 300 and 400 °C. All are for the bare face, and count from reactants that lie apart, so crowding changes them. A rate is the constant times each reactant's coverage, and a landing's is for one site at its dose's pressure. The bonds and the prefactor are rev-vdW-DF2's, and the prefactor goes with the electronic barrier at 300 °C. The lists of fastest steps rank only scissions, chosen transfers and desorption, and not additions or most other reverse steps, which may be faster.", "cycle": {"simulation": "rev-vdW-DF2's at 500 °C", "outcome": "self-limited growth, off the film's composition, with solid C favoured", "its last cycle's balance for each Co atom, to two figures, without traces but with side reactions, which an endless supply of gas can make huge": "CoCp2(g) + Si2H6(g) → CoSi2(s) + 5 C2H2(g) + 3 H2(g)", "route": "One closed route along that cycle's net flows, for one unit of CoSi2. Others run beside it, so its net reaction needn't be the balance.", "net": {"reaction": "CoCp2(g) + Si2H6(g) → CoSi2(s) + 5 C2H2(g) + 3 H2(g)", "electronic energy, and free energy at 200, 300 and 400 °C with each gas at 1 bar, in eV": {"rev-vdW-DF2": [8.24, 3.65, 2.8, 1.94], "r²SCAN+rVV10": [9.0, 4.4, 3.55, 2.69], "optB88-vdW": [8.2, 3.61, 2.76, 1.9], "RPBE": [7.75, 3.15, 2.3, 1.44]}, "agreement": "The functionals agree on the sign at 300 °C, where they differ by up to 1.25 eV, or 44% of its mean size.", "by_other_methods": {"about": "Enthalpy at 298 K, partly from measurement. The gases and the solid's free atoms are in each method, in Gaussians, with rev-vdW-DF2's vibrations. The atoms condense by their elements' measured enthalpies of sublimation (CRC Handbook, 2000), and a compound forms from its elements in rev-vdW-DF2. It has no spin–orbit coupling, whose lowering of a heavy atom would put deposition further downhill. No rate or simulation uses it. Against the tabulated enthalpies of 12 reductions of gaseous halides and oxides by H₂, the mean absolute error was 0.46 eV (20% of the mean size) in ωB97M-V, 0.55 (23%) in ωB97M(2) and 0.35 (15%) in CCSD(T). So ωB97M-V missed our pass mark (0.5 eV and 15%). On the 26 reactions by which the slabs' methods were checked, the mean absolute error was 0.72 eV (21% of the mean size) in ωB97M-V, 0.85 (25%) in ωB97M(2) and 0.32 (9.4%) in CCSD(T). On the 3 that burn ligands, the mean absolute error was 1.68 eV (2.7% of the mean size) in ωB97M-V, 1.68 (2.7%) in ωB97M(2) and 0.32 (2.1%) in CCSD(T) (on the 1 that gave a value). No scored case had Rh or Ir. The double hybrid ωB97M(2) can break down on Ni and Co complexes: it gives 4.0 eV for Ni(CO)4 → Ni + 4 CO, over twice CCSD(T)'s 1.9. No scored case had Co.", "enthalpy_at_25_°C_eV": {"ωB97M-V": 6.84, "ωB97M(2)": 8.31}}}, "doses": [{"dose": "CoCp2", "sum": "CoCp2(g) + 2 Si* → CoSi2(s) + 5 C2H2(g)", "steps": [{"step": "CoCp2(g) → CoCp2*", "rev-vdW-DF2": [-1.41, 0.0, 3.8, 3.7, 3.7], "r²SCAN+rVV10": [-1.33, 0.0, 3.8, 3.7, 3.7], "optB88-vdW": [-1.4, 0.0, 3.8, 3.7, 3.7], "RPBE": [-0.28, 0.0, 0.6, 0.4, 0.2]}, {"step": "CoCp2* → Co(cyclo[CCHCHCHCH])(Cp)* + H*", "rev-vdW-DF2": [-1.28, 0.2, 11.4, 11.6, 11.7], "r²SCAN+rVV10": [-1.45, 0.09, 12.6, 12.6, 12.6], "optB88-vdW": [-1.04, 0.24, 11.0, 11.2, 11.4], "RPBE": [-0.05, 0.39, 9.4, 9.9, 10.3], "bonds_at_the_saddle": "C–H 1.55 Å", "log10_prefactor": 13.3}, {"step": "Co(cyclo[CCHCHCHCH])(Cp)* → Co(Cp)* + cyclo[CCHCHCHCH]*", "rev-vdW-DF2": [-0.3, 0.86, 4.2, 5.8, 6.9], "r²SCAN+rVV10": [-0.34, 0.98, 2.9, 4.7, 6.0], "optB88-vdW": [-0.43, 0.73, 5.5, 6.9, 7.9], "RPBE": [-0.71, 0.45, 8.4, 9.3, 9.9], "bonds_at_the_saddle": "Co–C 2.55 Å", "log10_prefactor": 13.3}, {"step": "Co(Cp)* → Co(cyclo[CCHCHCHCH])* + H*", "rev-vdW-DF2": [0.63, 0.87, 4.4, 5.8, 6.8], "r²SCAN+rVV10": [0.63, 0.87, 4.5, 5.9, 6.9], "optB88-vdW": [0.67, 0.96, 3.6, 5.1, 6.2], "RPBE": [0.76, 1.04, 2.7, 4.4, 5.6], "bonds_at_the_saddle": "C–H 1.75 Å", "log10_prefactor": 13.5}, {"step": "Co(cyclo[CCHCHCHCH])* → Co* + cyclo[CCHCHCHCH]*", "note": "Its lowest proposed path had no saddle. Any further barrier is the height of a pose on that path over the lowest one.", "rev-vdW-DF2": [1.32, 2.02, -6.6, -2.8, -0.1], "r²SCAN+rVV10": [1.53, 2.31, -9.6, -5.3, -2.3], "optB88-vdW": [1.29, 1.92, -5.5, -1.9, 0.6], "RPBE": [1.28, 1.76, -3.8, -0.5, 1.9], "log10_prefactor": 15.0}, {"step": "cyclo[CCHCHCHCH]* → cyclo[CCCHCHCH]* + H*", "times": "2", "rev-vdW-DF2": [0.58, 0.73, 7.0, 8.0, 8.8], "r²SCAN+rVV10": [0.56, 0.69, 7.5, 8.4, 9.1], "optB88-vdW": [0.7, 0.89, 5.3, 6.6, 7.6], "RPBE": [0.79, 1.02, 3.9, 5.5, 6.6], "bonds_at_the_saddle": "C–H 1.80 Å", "log10_prefactor": 14.5}, {"step": "cyclo[CCCHCHCH]* → CHCHCCCH*", "times": "2", "rev-vdW-DF2": [0.08, 1.25, 0.6, 2.8, 4.4], "r²SCAN+rVV10": [0.0, 1.3, 0.1, 2.4, 4.0], "optB88-vdW": [0.1, 1.31, 0.0, 2.4, 4.0], "RPBE": [0.04, 1.34, -0.3, 2.1, 3.8], "bonds_at_the_saddle": "C–C 2.25 Å", "log10_prefactor": 13.9}, {"step": "CHCHCCCH* → CHCHC* + CHC*", "times": "2", "rev-vdW-DF2": [0.75, 1.19, 1.1, 3.3, 4.8], "r²SCAN+rVV10": [0.73, 1.21, 0.9, 3.1, 4.7], "optB88-vdW": [0.63, 1.11, 2.0, 4.0, 5.4], "RPBE": [0.61, 1.19, 1.1, 3.3, 4.8], "bonds_at_the_saddle": "C–C 2.17 Å", "log10_prefactor": 13.8}, {"step": "CHCHC* → CHC* + CH*", "times": "2", "rev-vdW-DF2": [0.82, 1.8, -5.2, -1.9, 0.4], "r²SCAN+rVV10": [0.73, 1.83, -5.5, -2.2, 0.2], "optB88-vdW": [0.71, 1.74, -4.5, -1.4, 0.9], "RPBE": [0.78, 1.8, -5.1, -1.9, 0.4], "bonds_at_the_saddle": "C–C 1.90 Å", "log10_prefactor": 13.9}, {"step": "CH* → C* + H*", "rev-vdW-DF2": [1.08, 1.85, -4.7, -1.5, 0.7], "r²SCAN+rVV10": [1.25, 2.02, -6.4, -2.9, -0.5], "optB88-vdW": [1.06, 1.87, -4.9, -1.7, 0.6], "RPBE": [1.26, 1.9, -5.2, -1.9, 0.4], "bonds_at_the_saddle": "C–H 1.77 Å", "log10_prefactor": 14.8}, {"step": "CH* + C* → CHC*", "rev-vdW-DF2": [-0.55, 0.92, 3.7, 5.4, 6.6], "r²SCAN+rVV10": [-0.52, 0.98, 3.1, 4.9, 6.1], "optB88-vdW": [-0.56, 0.99, 3.0, 4.8, 6.0], "RPBE": [-1.03, 0.75, 5.5, 6.9, 7.8], "bonds_at_the_saddle": "C–C 2.17 Å", "log10_prefactor": 13.5}, {"step": "CHC* + H* → C2H2*", "times": "5", "rev-vdW-DF2": [-0.6, 0.18, 10.6, 10.9, 11.1], "r²SCAN+rVV10": [-0.57, 0.17, 10.8, 11.1, 11.3], "optB88-vdW": [-0.53, 0.3, 9.3, 9.9, 10.3], "RPBE": [-0.45, 0.52, 7.1, 8.0, 8.7], "bonds_at_the_saddle": "C–H 1.78 Å", "log10_prefactor": 12.5}, {"step": "C2H2* → C2H2(g)", "times": "5", "rev-vdW-DF2": [2.07, 2.07, -4.1, -0.4, 2.2], "r²SCAN+rVV10": [2.26, 2.26, -6.2, -2.1, 0.7], "optB88-vdW": [1.93, 1.93, -2.7, 0.8, 3.2], "RPBE": [1.34, 1.34, 3.7, 6.0, 7.7], "log10_prefactor": 17.8}, {"step": "Co* → Co(s)", "note": "r²SCAN+rVV10's energy is left out, since the adatom's borrowed change with spin wouldn't cancel against the solid's own. That functional's simulation still uses it.", "reaction_energy_eV": {"rev-vdW-DF2": -1.12, "optB88-vdW": -1.08, "RPBE": -0.96}}, {"step": "1/2 Co(s) + Si* → 1/2 CoSi2(s)", "times": "2", "reaction_energy_eV": {"rev-vdW-DF2": -0.59, "r²SCAN+rVV10": -0.55, "optB88-vdW": -0.58, "RPBE": -0.57}}]}, {"dose": "Si2H6", "sum": "Si2H6(g) → 3 H2(g) + 2 Si*", "steps": [{"step": "Si2H6(g) → Si2H6*", "rev-vdW-DF2": [-2.26, 0.0, 5.0, 5.0, 4.9], "r²SCAN+rVV10": [-2.67, 0.0, 5.0, 5.0, 4.9], "optB88-vdW": [-2.06, 0.0, 5.0, 5.0, 4.9], "RPBE": [-1.33, 0.0, 5.0, 5.0, 4.9]}, {"step": "Si2H6* → SiH3SiH2* + H*, with no saddle by assumption", "note": "Many starts of Si2H6* fell apart as they relaxed on the learned potential PET-MAD, so the simulation lets it split and rejoin with no saddle, beside any path that has one. DFT didn't test that.", "reaction_energy_eV": {"rev-vdW-DF2": -0.5, "r²SCAN+rVV10": -0.54, "optB88-vdW": -0.39, "RPBE": -0.41}}, {"step": "SiH3SiH2* → SiH2* + SiH3*", "rev-vdW-DF2": [0.28, 0.36, 8.9, 9.6, 10.1], "r²SCAN+rVV10": [0.17, 0.31, 9.4, 10.0, 10.4], "optB88-vdW": [0.35, 0.35, 9.0, 9.6, 10.1], "RPBE": [0.38, 0.39, 8.6, 9.3, 9.8], "bonds_at_the_saddle": "Si–Si 3.16 Å", "log10_prefactor": 12.7}, {"step": "SiH3* → SiH2* + H*", "rev-vdW-DF2": [0.04, 0.2, 11.6, 11.9, 12.1], "r²SCAN+rVV10": [-0.02, 0.16, 12.1, 12.3, 12.5], "optB88-vdW": [0.09, 0.25, 11.1, 11.5, 11.8], "RPBE": [0.06, 0.18, 11.8, 12.1, 12.3], "bonds_at_the_saddle": "Si–H 2.28 Å", "log10_prefactor": 13.7}, {"step": "SiH2* → SiH* + H*", "times": "2", "rev-vdW-DF2": [0.24, 0.24, 11.4, 11.8, 12.0], "r²SCAN+rVV10": [0.4, 0.4, 9.8, 10.5, 11.0], "optB88-vdW": [0.25, 0.25, 11.4, 11.8, 12.0], "RPBE": [0.24, 0.24, 11.3, 11.7, 11.9], "bonds_at_the_saddle": "Si–H 2.51 Å", "log10_prefactor": 13.9}, {"step": "SiH* → Si* + H*", "times": "2", "rev-vdW-DF2": [-0.04, 0.01, 12.9, 12.9, 13.0], "r²SCAN+rVV10": [-0.05, 0.0, 13.0, 13.1, 13.1], "optB88-vdW": [-0.04, 0.03, 12.7, 12.8, 12.8], "RPBE": [-0.05, 0.02, 12.9, 12.9, 13.0], "bonds_at_the_saddle": "Si–H 2.17 Å", "log10_prefactor": 13.1}, {"step": "2 H* → H2*", "times": "3", "rev-vdW-DF2": [-0.21, 0.22, 11.6, 12.0, 12.3], "r²SCAN+rVV10": [-0.26, 0.16, 12.2, 12.5, 12.7], "optB88-vdW": [-0.2, 0.26, 11.1, 11.6, 11.9], "RPBE": [-0.21, 0.26, 11.1, 11.6, 11.9], "bonds_at_the_saddle": "H–H 1.97 Å", "log10_prefactor": 13.9}, {"step": "H2* → H2(g)", "times": "3", "rev-vdW-DF2": [0.66, 0.66, 8.5, 9.6, 10.3], "r²SCAN+rVV10": [0.83, 0.83, 6.6, 8.0, 9.0], "optB88-vdW": [0.59, 0.59, 9.2, 10.2, 10.8], "RPBE": [0.44, 0.44, 10.8, 11.5, 11.9], "log10_prefactor": 15.3}]}]}, "competing_reactions": {"fastest_steps_of_each_reactant_and_ligand": {"CoCp2*": [{"step": "CoCp2* → Co(cyclo[CCHCHCHCH])(Cp)* + H*", "values": "as above"}, {"step": "CoCp2* → CoCp2(g)", "rev-vdW-DF2": [1.41, 1.41, 4.1, 6.5, 8.2], "r²SCAN+rVV10": [1.33, 1.33, 4.9, 7.2, 8.7], "optB88-vdW": [1.4, 1.4, 4.2, 6.5, 8.2], "RPBE": [0.28, 0.28, 13.0, 13.1, 13.1], "log10_prefactor": 18.9}, {"step": "CoCp2* → Co(Cp)* + (Cp)*", "note": "Its top isn't a converged saddle, but is held where a learned potential's was.", "rev-vdW-DF2": [-1.9, 1.27, 0.0, 2.3, 3.9], "r²SCAN+rVV10": [-2.03, 1.4, -1.3, 1.2, 3.0], "optB88-vdW": [-1.87, 1.21, 0.8, 2.9, 4.4], "RPBE": [-1.21, 1.55, -2.9, -0.1, 1.9], "log10_prefactor": 13.5}], "Si2H6*": [{"step": "Si2H6* → SiH3SiH2* + H*, with no saddle by assumption", "values": "as above"}, {"step": "Si2H6* → SiH3SiH2* + H*", "rev-vdW-DF2": [-0.5, 0.2, 11.2, 11.6, 11.8], "r²SCAN+rVV10": [-0.54, 0.21, 11.2, 11.5, 11.8], "optB88-vdW": [-0.39, 0.23, 11.0, 11.3, 11.6], "RPBE": [-0.41, 0.24, 10.9, 11.3, 11.5], "bonds_at_the_saddle": "Si–H 2.62 Å", "log10_prefactor": 13.4}, {"step": "Si2H6* → 2 SiH3*", "rev-vdW-DF2": [-0.26, 0.52, 6.7, 7.7, 8.4], "r²SCAN+rVV10": [-0.35, 0.61, 5.8, 6.9, 7.7], "optB88-vdW": [-0.13, 0.49, 7.0, 7.9, 8.5], "RPBE": [-0.09, 0.61, 5.7, 6.9, 7.6], "bonds_at_the_saddle": "Si–Si 3.40 Å", "log10_prefactor": 12.2}, {"step": "Si2H6* → Si2H6(g)", "rev-vdW-DF2": [2.26, 2.26, -6.6, -2.5, 0.3], "r²SCAN+rVV10": [2.67, 2.67, -11.0, -6.1, -2.7], "optB88-vdW": [2.06, 2.06, -4.4, -0.7, 1.9], "RPBE": [1.33, 1.33, 3.3, 5.6, 7.3], "log10_prefactor": 17.4}], "(Cp)*": [{"step": "(Cp)* → cyclo[CCHCHCHCH]* + H*", "rev-vdW-DF2": [0.32, 1.12, 2.5, 4.3, 5.6], "r²SCAN+rVV10": [0.24, 1.03, 3.4, 5.1, 6.2], "optB88-vdW": [0.4, 1.32, 0.3, 2.5, 4.0], "RPBE": [0.44, 1.47, -1.2, 1.2, 3.0], "bonds_at_the_saddle": "C–H 1.81 Å", "log10_prefactor": 14.1}, {"step": "(Cp)* → CHCHCHCHCH*", "rev-vdW-DF2": [0.24, 1.07, 2.2, 4.1, 5.4], "r²SCAN+rVV10": [0.14, 1.08, 2.1, 4.0, 5.4], "optB88-vdW": [0.25, 1.09, 2.0, 3.9, 5.3], "RPBE": [0.38, 1.15, 1.4, 3.4, 4.8], "bonds_at_the_saddle": "C–C 2.30 Å", "log10_prefactor": 13.5}]}, "the_precursor_alone": {"about": "One dose and purge of the precursor on the clean face at 400 °C, in rev-vdW-DF2's simulation.", "gases_given_off_less_taken_up_per_nm2": {"H2(g)": 4.0, "CoCp2(g)": -1.8, "C2H2(g)": 1.1}, "left_on_each_nm2": {"CHCHC*": 2.5, "C2*": 1.8, "cyclo[CCCHCHCH]*": 0.45, "CHCHCCCH*": 0.39, "CHCHCHC*": 0.16}, "one_of_its_routes": "CoSi(s) + CoCp2(g) → Co2Si(s) + 2 cyclo[CCCHCHCH]* + 2 H2(g)", "steps": [{"step": "CoCp2(g) → CoCp2*", "values": "as above"}, {"step": "CoCp2* → Co(cyclo[CCHCHCHCH])(Cp)* + H*", "values": "as above"}, {"step": "Co(cyclo[CCHCHCHCH])(Cp)* → Co(Cp)* + cyclo[CCHCHCHCH]*", "values": "as above"}, {"step": "Co(Cp)* → Co(cyclo[CCHCHCHCH])* + H*", "values": "as above"}, {"step": "Co(cyclo[CCHCHCHCH])* → Co* + cyclo[CCHCHCHCH]*", "values": "as above"}, {"step": "cyclo[CCHCHCHCH]* → cyclo[CCCHCHCH]* + H*", "times": "2", "values": "as above"}, {"step": "2 H* → H2*", "times": "2", "values": "as above"}, {"step": "H2* → H2(g)", "times": "2", "values": "as above"}, {"step": "Co* → Co(s)", "values": "as above"}, {"step": "2 CoSi(s) → Co2Si(s) + Si*", "reaction_energy_eV": {"rev-vdW-DF2": 0.94, "r²SCAN+rVV10": 0.9, "optB88-vdW": 0.84, "RPBE": 0.96}}, {"step": "Co(s) + Si* → CoSi(s)", "reaction_energy_eV": {"rev-vdW-DF2": -1.09, "r²SCAN+rVV10": -0.94, "optB88-vdW": -1.0, "RPBE": -1.05}}]}, "by_thermodynamics": {"about": "Each reactant's most favourable overall reaction by itself or with the film, whatever its rate, among the calculated solids and this network's gases, by rev-vdW-DF2's free energy at 300 °C.", "CoCp2": {"reaction": "CoSi(s) + CoCp2(g) → Co2Si(s) + 15/2 C(s) + 5/2 CH4(g)", "electronic energy, and free energy at 200, 300 and 400 °C with each gas at 1 bar, in eV": {"rev-vdW-DF2": [-5.13, -5.8, -5.93, -6.04], "r²SCAN+rVV10": [-5.13, -5.8, -5.93, -6.04], "optB88-vdW": [-5.28, -5.94, -6.07, -6.19], "RPBE": [-4.04, -4.71, -4.84, -4.95]}, "agreement": "The functionals agree on the sign at 300 °C, where they differ by up to 1.23 eV, or 22% of its mean size."}, "Si2H6": {"reaction": "2 CoSi(s) + Si2H6(g) → 2 CoSi2(s) + 3 H2(g)", "electronic energy, and free energy at 200, 300 and 400 °C with each gas at 1 bar, in eV": {"rev-vdW-DF2": [-0.91, -1.91, -2.09, -2.28], "r²SCAN+rVV10": [-0.98, -1.97, -2.16, -2.35], "optB88-vdW": [-0.77, -1.77, -1.95, -2.14], "RPBE": [-0.42, -1.42, -1.6, -1.79]}, "agreement": "The functionals agree on the sign at 300 °C, where they differ by up to 0.56 eV, or 29% of its mean size."}}, "decomposition_in_the_gas": {"method": "Single points in Gaussian bases in our DFT code, on PBE0-D3(BJ) structures, for the single steps that a search with the learned potential OrbMol-v2 found likeliest. Saddles have transition-state theory's rates, and bonds that break without one a ceiling, from rejoining at every collision. The rates are for 10 Pa of the vapour in 100 Pa of N2, and are forward ones alone, so less is lost where the products rejoin. Surfaces, chains and routes of several steps aren't counted, and can be far faster. Against 5 measured rates of silanes' and aluminium alkyls' eliminations at high pressure, the rates were off by a mean factor of 18.1 in ωB97M-V, 19.8 in PBE0-D3(BJ) and 86.0 in r²SCAN-D4. As free-energy barriers, in ωB97M-V, 8 differences between them of over 0.2 eV (0.68 on average) were 29% off, and 100% had the right sign. So ωB97M-V missed our pass mark (tenfold, with differences under 50% off and 85% right in sign). No transition metal's rate was checked, nor the slowing at low pressure. These rates aren't in the simulation.", "CoCp2": {"fastest_at_400_°C": "CoCp2 → CoCp + Cp", "doubts": ["Some of these results are doubtful; see the notes after them."], "log10 of a ceiling on the calculated channels' forward rate per second at 200, 300 and 400 °C": {"ωB97M-V": [-18.3, -11.6, -6.9], "PBE0-D3(BJ)": [-18.1, -11.4, -6.7], "r²SCAN-D4": [-22.8, -15.3, -10.0], "ωB97M(2)": [-30.3, -21.5, -15.3], "CCSD(T)": [-26.1, -18.1, -12.4]}, "notes_on_the_results": {"doubts": ["ωB97M-V's energy of CoCp2 → CoCp + Cp is 71 kJ/mol below CCSD(T)'s 435 (both electronic), so the main value is unsure.", "The energy of CoCp2 → CoCp + Cp by ωB97M(2) lies 68 kJ/mol outside the other functionals' 361 to 404 (all electronic). Either side may be wrong."]}}, "Si2H6": {"fastest_at_400_°C": "Si2H6 → SiH4 + SiH2", "doubts": ["Some of these results are doubtful; see the notes after them."], "log10 of the calculated channels' forward rate per second at 200, 300 and 400 °C": {"ωB97M-V": [-7.6, -3.8, -1.2], "PBE0-D3(BJ)": [-9.8, -5.4, -2.5], "r²SCAN-D4": [-9.9, -5.5, -2.6], "ωB97M(2)": [-8.0, -4.1, -1.5], "CCSD(T)": [-8.0, -4.1, -1.5]}, "notes_on_the_results": {"doubts": ["This molecule is one of the check's. At 327 °C and high pressure, ωB97M-V's rate for single molecules is 25 times too fast."]}}}}, "simulated_growth": {"about": "Simulated every 25 °C. Growth is the metal's atoms a nm² in the last cycle, and counts from 0.15. It's unlimited, as in chemical vapour deposition, if it's over 30 or if a dose of the precursor by itself still deposits over a quarter as much after 200 to 1,900 s of it, on the shared steps, which lack any traps or routes that this cycle's add. That deposit may then still be changing, by tenfold or more. What one reactant deposits otherwise is named at about that share, and etching is a net loss of the metal. Such rates assume an endless supply of gas. Self-limited growth needn't be saturated, since the cycle may clear the residues that stop a reactant by itself. A window is where growth is self-limited, the metal's share of the deposit is within 9 at.% of the film's, the precursor doesn't go on depositing with its residues, and no foreign solid is named. One is named only if it's favoured at the end of every dose (in unlimited growth, of the precursor's), among the elements and the incomplete set of compounds, nearly all binary, that were calculated. The face also has to hold over one atom a nm² of each of its foreign elements, even if only in whole ligands, so a solid may be favoured within a window too. Of several, the one that gains most for each of its atoms is named, though another may be more stable. All four functionals put every checked deposition from a halide, a carbonyl or RuO4 too far uphill, by about half of its enthalpy's mean size, so a lack of growth, or etching, may be false even where they agree.", "doubt": "Any metal from the precursor by itself grows at this compound face's rates, though it would soon cover the face, so such growth may be false. The precursor's carbon has no sink in the model's main runs, so any that stays shuts the face, and limits the growth by assumption. A lack of deposition by the precursor alone, or a window's upper end, is therefore no sign that it's stable. In the other limit, if its carbon can also become graphite with no barrier, which may be too easy, the precursor alone first goes on depositing at 400 °C in rev-vdW-DF2. Only bare C atoms and chains become graphite, so any other fragments can jam the face, and delay that by over 100 K.", "rev-vdW-DF2": {"outcomes": {"50 °C": "no growth of CoSi", "75 to 150 °C": "no growth of CoSi, with solid SiC favoured", "175 to 350 °C": "no growth of CoSi, with solid C favoured", "375 to 425 °C": "no growth of CoSi, with solid SiC favoured", "450 to 475 °C": "no growth of CoSi, with solid C favoured", "500 to 650 °C": "self-limited growth, off the film's composition, with solid C favoured"}, "°C": [100, 150, 200, 250, 300, 350, 400], "Co in a cycle": [0, 0, 0, 0, 0, 0.0061, 0.055], "Si in a cycle": [0, 0, 0, 0, 0.0076, 0.012, 0.11], "Co from the precursor alone, with no sink for its carbon": [0, 0, 0, 0, 0.014, 0, 0], "Co from the precursor alone, if its residues can form solids, and its carbon graphite, with no barrier": [0, 0, 0, 0, 0.018, 0, 2.2], "still_changing_in_the_last_cycle": "300 °C", "C left in broken ligands by its first dose": [9.6, 10, 13, 17, 17, 16, 16], "at_400_°C_where_the_cycles_give_no_growth": {"left_on_each_nm2": {"Si*": 15, "C2*": 3.8, "CHCHCHC*": 1.3, "CHCHC*": 0.43}, "most_limiting_step": "C2H2* → C2H2(g), in the dose and purge of CoCp2. Its barrier on the bare face is 2.07 eV. Made ten times faster both ways, it raises the growth a few cycles later from 0.055 to 0.3, the most of 23 tried that pile up no residue. Over the last 20 of 200 more cycles the mean growth is 0.26 with that haste, and 0.055 without."}}, "r²SCAN+rVV10": {"outcomes": {"50 °C": "no growth of CoSi", "75 to 650 °C": "no growth of CoSi, with solid SiC favoured"}, "°C": [100, 150, 200, 250, 300, 350, 400], "Co in a cycle": [0, 0, 0, 0, 0, 0, 0], "Si in a cycle": [0, 0, 0, 0, 0, 0.0097, 0.0062], "Co from the precursor alone, with no sink for its carbon": [0, 0, 0, 0, 0, 0, 0.021], "Co from the precursor alone, if its residues can form solids, and its carbon graphite, with no barrier": [0, 0, 0, 0, 0, 0, 0.018], "still_changing_in_the_last_cycle": "375 °C", "C left in broken ligands by its first dose": [9.5, 9.5, 11, 15, 16, 16, 16], "at_400_°C_where_the_cycles_give_no_growth": {"left_on_each_nm2": {"Si*": 15, "C2*": 3.6, "CHCHCHC*": 1.6, "CHCHC*": 0.39}, "most_limiting_step": "C2H2* → C2H2(g), in the dose and purge of CoCp2. Its barrier on the bare face is 2.26 eV. Made ten times faster both ways, it raises the growth a few cycles later from 0.0031 to 0.005, the most of 20 tried that pile up no residue. Over the last 20 of 200 more cycles the mean growth is 0.0079 with that haste, and 0.0029 without."}}, "optB88-vdW": {"outcomes": {"50 °C": "no growth of CoSi", "75 to 125 °C": "no growth of CoSi, with solid SiC favoured", "150 to 325 °C": "no growth of CoSi, with solid C favoured", "350 to 375 °C": "no growth of CoSi, with solid SiC favoured", "400 to 475 °C": "self-limited growth, off the film's composition, with solid SiC favoured", "500 to 650 °C": "self-limited growth, off the film's composition, with solid C favoured"}, "°C": [100, 150, 200, 250, 300, 350, 400], "Co in a cycle": [0, 0, 0, 0.0066, 0, 0.0086, 0.4], "Si in a cycle": [0, 0, 0, 0.013, 0.0053, 0.017, 0.81], "Co from the precursor alone, with no sink for its carbon": [0, 0, 0, 0, 0.019, 0, 0.022], "Co from the precursor alone, if its residues can form solids, and its carbon graphite, with no barrier": [0, 0, 0, 0, 0.024, 0, 2.7], "still_changing_in_the_last_cycle": "275 °C", "C left in broken ligands by its first dose": [9.3, 8.7, 12, 16, 16, 16, 16], "at_375_°C_where_the_cycles_give_no_growth": {"left_on_each_nm2": {"Si*": 15, "CHCHCHC*": 3.1, "C2*": 0.51, "CHCHC*": 0.43}, "most_limiting_step": "C2H2* → C2H2(g), in the dose and purge of CoCp2. Its barrier on the bare face is 1.93 eV. Made ten times faster both ways, it raises the growth a few cycles later from 0.081 to 0.26, the most of 18 tried that pile up no residue. Over the last 20 of 200 more cycles the mean growth is 0.28 with that haste, and 0.081 without."}}, "RPBE": {"outcomes": {"50 °C": "no growth of CoSi", "75 °C": "no growth of CoSi, with solid SiC favoured", "100 to 650 °C": "no growth of CoSi, with solid C favoured"}, "°C": [100, 150, 200, 250, 300, 350, 400], "Co in a cycle": [0, 0, 0, 0, 0.0075, 0.01, 0.013], "Si in a cycle": [0, 0, 0, 0, 0.015, 0.021, 0.026], "Co from the precursor alone, with no sink for its carbon": [0, 0, 0, 0.0069, 0.0078, 0.009, 0.0097], "Co from the precursor alone, if its residues can form solids, and its carbon graphite, with no barrier": [0, 0, 0, 0.015, 0.018, 0.053, 0.069], "C left in broken ligands by its first dose": [0.073, 0.12, 0.23, 0.34, 0.44, 0.49, 0.55], "at_400_°C_where_the_cycles_give_no_growth": {"left_on_each_nm2": {"Si*": 15, "C2*": 1.3}, "most_limiting_step": "CoCp2* → Co(cyclo[CCHCHCHCH])(Cp)* + H*, in the dose and purge of CoCp2. Its barrier on the bare face is 0.39 eV. Made ten times faster both ways, it raises the growth a few cycles later from 0.013 to 0.12, the most of 18 tried that pile up no residue. Over the last 20 of 200 more cycles the mean growth is 0.12 with that haste, and 0.013 without."}}, "rev-vdW-DF2, if every adsorbate crowds every other": {"50 to 225 °C": "no growth of CoSi", "250 to 300 °C": "no growth of CoSi, with solid C favoured", "325 to 375 °C": "no growth of CoSi", "400 °C": "no growth of CoSi, with solid C favoured", "425 °C": "no growth of CoSi", "450 to 650 °C": "no growth of CoSi; the precursor by itself deposits more if its residues can form Co3C (which is unstable to its elements at 300 °C, and so stands for an impure film)"}}, "one_simulated_cycle": {"about": "Cycle 46 of rev-vdW-DF2's simulation at 500 °C, on each nm². Only the largest amounts are given.", "doses": [{"dose": "CoCp2", "gases_given_off_less_taken_up": {"C2H2(g)": 0.61, "H2(g)": 0.26, "CoCp2(g)": -0.17}, "left_after_its_purge": {"Si*": 15, "C2*": 6.7}, "change_in_solids": {"CoSi2(s)": 0.17}}, {"dose": "Si2H6", "gases_given_off_less_taken_up": {"C2H2(g)": 0.26, "H2(g)": 0.26, "Si2H6(g)": -0.17}, "left_after_its_purge": {"Si*": 15, "C2*": 6.5}, "change_in_solids": {}}]}, "simulated_window_up_to_400_°C": {"rev-vdW-DF2": "none", "r²SCAN+rVV10": "none", "optB88-vdW": "none", "RPBE": "none", "agreement": "No functional has one.", "rev-vdW-DF2, if every adsorbate crowds every other": "none", "self-limited growth, without the window's other conditions": {"rev-vdW-DF2": "none", "r²SCAN+rVV10": "none", "optB88-vdW": "400 °C", "RPBE": "none"}}}